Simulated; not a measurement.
{"formula": "Ca2IrPt3Al4", "space_group": "P-4m2", "property": "electric field gradients and quadrupole couplings", "method": {"name": "r²SCAN", "program": "dft", "known_error": "These runs use's own PAW data, which differ from the ground state's."}, "notes": ["The gradients are for atoms at rest. Vzz is the tensor's principal value of largest size. A coupling is the size of eQVzz/h, for the isotope's tabulated quadrupole moment Q (Stone, IAEA, INDC(NDS)-0833, 2021). A site's number counts its element's sites in the structure's order.", "Spin–orbit coupling is left out, which can move the gradients at and beside Ir and Pt. In our tests it moved some heavy elements' by next to nothing, and Bi's in Bi₂Se₃ by over half."], "caution": "Some of these results are doubtful; see the notes after them.", "structure": {"cell": {"a": 4.232, "c": 10.285}, "sites": [["Ca", "2g", 0, 0.5, 0.2408], ["Ir", "1a", 0, 0, 0], ["Pt", "1b", 0.5, 0.5, 0], ["Pt", "2g", 0, 0.5, 0.6334], ["Al", "1c", 0.5, 0.5, 0.5], ["Al", "1d", 0, 0, 0.5], ["Al", "2g", 0, 0.5, 0.8756]], "relaxed_in": "r²SCAN", "starting_structure": "a calculated one from the Alexandria database"}, "values": {"sites": {"Ca": {"Vzz_1e21_V_per_m2": 0.76, "asymmetry": 0.57, "isotope": "43Ca", "quadrupole_coupling_size_MHz": 0.752, "highest_NQR_line_MHz": 0.156}, "Ir": {"Vzz_1e21_V_per_m2": 18.1, "asymmetry": 0.0, "Vzz_axis": "along c", "isotope": "191Ir", "quadrupole_coupling_size_MHz": 358, "highest_NQR_line_MHz": 179}, "Pt1": {"Vzz_1e21_V_per_m2": 28.1, "asymmetry": 0.0}, "Pt2": {"Vzz_1e21_V_per_m2": -8.02, "asymmetry": 0.12}, "Al1": {"Vzz_1e21_V_per_m2": 0.16, "asymmetry": 0.0, "isotope": "27Al", "quadrupole_coupling_size_MHz": 0.554, "highest_NQR_line_MHz": 0.166}, "Al2": {"Vzz_1e21_V_per_m2": 0.05, "asymmetry": 0.0, "isotope": "27Al", "quadrupole_coupling_size_MHz": 0.191, "highest_NQR_line_MHz": 0.057}, "Al3": {"Vzz_1e21_V_per_m2": 1.19, "asymmetry": 0.88, "isotope": "27Al", "quadrupole_coupling_size_MHz": 4.2, "highest_NQR_line_MHz": 1.13}}}, "ground_state": {"method": "r²SCAN", "program": "dft", "energy_above_hull_meV_per_atom": 10, "magnetic_order": "none"}, "notes_on_the_results": {"notes": ["By Löwdin's projections in the DFT code, Ir's d orbitals hold 8.25 electrons, and dxy + dx²−y² − (dxz + dyz)/2 − dz² is −0.19, with z along the axis of Vzz. These counts move charge from anions to cations, so they compare only between sites with like neighbours, and to about 0.03 electron. A positive imbalance makes Vzz more positive, but uneven p orbitals, which aren't counted, often outweigh it.", "The gradient at Pt1 and Pt2 is what is left of large parts that cancel.", "The gradient at Ir is less sure than the known error says.", "At Ca, Pt1, Pt2, Al1, Al2 and Al3, a coarser mesh of k-points may change the gradient by up to a quarter, or by 0.04 × 10²¹ V/m² where it is small.", "We haven't compared a gradient at Pt1 and Pt2 with measurement, so the known error doesn't cover it.", "Where the asymmetry is near 1, Vzz's sign and axis say little."]}, "run_times": {"this_property": ["r²SCAN single point with electric field gradients (10 atoms, 2,250 k-points): 3.3 min on 4 vCPUs (Intel Xeon).", "r²SCAN single point with electric field gradients on a coarser k-mesh as a check (10 atoms, 968 k-points): 44 s on 4 vCPUs (Intel Xeon).", "r²SCAN single point (10 atoms, 486 k-points): 28 s on 4 vCPUs (AMD EPYC).", "Together these used 18 vCPU-minutes."]}}